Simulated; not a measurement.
{"formula": "La8Nb7O22", "space_group": "Ccc2", "property": "surface energy and work function", "of": {"face": "(1 0 0)", "termination": "4 O, with 4 La at 0.57 Å beneath it as cut"}, "method": {"name": "r²SCAN on a slab", "program": "dft", "known_error": "In our r²SCAN tests, work functions were 0.2 eV too low on average and up to 0.7 (37 faces of 16 crystals), and five elements' mean surface energies within 21% of measurement; compounds' are untested."}, "notes": ["The surface stress is rough: in our test on one face of a metal, it went from 0.8 to 1.9 N/m with the mesh and the thickness.", "The cut breaks 15.7 La–O (2.39 to 2.40 Å) bonds per nm², for the two new faces together.", "The slab is bare and stoichiometric. A learned potential (PET-OMat) chose its cut and starting positions, from which r²SCAN relaxed it. A reconstruction may have been missed, and no other thickness was tried."], "values": {"surface_energy_J_per_m2": 1.13, "work_function_eV": 2.0, "tensile_surface_stress_averaged_over_directions_N_per_m": 3.8, "outer_atoms_move_out_from_slab_middle_A": {"O": -0.08}}, "structure": {"cell": {"a": 19.369, "b": 20.21, "c": 5.052}, "sites": [["La", "8d", 0.0761, 0.1874, 0], ["La", "8d", 0.0761, 0.4375, 0.0065], ["La", "8d", 0.0765, 0.0622, 0.5155], ["La", "8d", 0.0769, 0.3127, 0.5213], ["Nb", "4c", 0.25, 0.25, 0.4211], ["Nb", "8d", 0.2486, 0.0361, 0.9208], ["Nb", "8d", 0.2483, 0.3212, 0.9207], ["Nb", "8d", 0.2493, 0.3931, 0.421], ["O", "8d", 0.047, 0.0627, 0.0092], ["O", "8d", 0.0468, 0.3125, 0.0088], ["O", "8d", 0.0474, 0.1873, 0.51], ["O", "8d", 0.0472, 0.4378, 0.5097], ["O", "8d", 0.1812, 0.2493, 0.7543], ["O", "8d", 0.1812, 0.3923, 0.7552], ["O", "8d", 0.1819, 0.0348, 0.2556], ["O", "8d", 0.1821, 0.1089, 0.7526], ["O", "8d", 0.1826, 0.3218, 0.2559], ["O", "8d", 0.1836, 0.4661, 0.2506], ["O", "8d", 0.1846, 0.1779, 0.2494]], "relaxed_in": "r²SCAN", "starting_structure": "a guess, made by putting other elements into another crystal's structure, and relaxing or resizing it with learned potentials", "slab": {"atoms": 148, "thickness_A": 19.4, "surface_cell": {"a": 5.05, "b": 20.21, "gamma": 90.0}}}, "ground_state": {"method": "r²SCAN", "program": "dft", "energy_above_hull_meV_per_atom": 1, "magnetic_order": "none"}, "run_times": {"this_property": ["The learned potential PET-OMat, first guess at the structure, which DFT may not use (74 atoms): 16 s on 4 vCPUs (AMD EPYC).", "The learned potential PET-OMat, screening and relaxations of candidate slabs, 5 runs: from 8 s (at most 112 atoms) to 6.3 min (at most 200 atoms, 4 faces) on 16 vCPUs, summing to 13 min.", "r²SCAN relaxation in a fixed cell, 5 runs (cell with vacuum): from 3.0 min (74 atoms, 24 k-points, 8 steps) to 8.8 min (148 atoms, 16 k-points, 8 steps) on 16 vCPUs, summing to 28 min.", "r²SCAN single point, 8 runs: from 2.5 min (74 atoms, 44 k-points, cell with vacuum) to 11 min (148 atoms, 33 k-points, cell with vacuum) on 16 vCPUs, summing to 39 min.", "Together these used 21 vCPU-hours.", "These runs were for 5 cuts of its faces together."]}}